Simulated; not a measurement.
{"formula": "La2Ir3CuGa4", "space_group": "P-4m2", "property": "optical response and colour of a metal", "method": {"name": "r²SCAN", "program": "dft", "known_error": "In our tests on 21 metals, its reflectance near 633 nm missed the measured one by 4 percentage points in the median, but by 19 to 28 in copper, TiN and AuAl₂, and in an earlier test by 38 in VN."}, "notes": ["The spectrum is that of independent particles, without local fields or spin–orbit coupling. The free electrons' damping isn't calculated, but taken as 0.1 eV. The transitions between bands are smeared by 0.1 eV, and their lifetimes, which would smooth peaks and dips, are left out.", "A reflectance is a flat surface's at normal incidence, and the colour is that of its mirror reflection in daylight. They and ε are means over polarisations. The film is free-standing and has that mean ε, and the sunlight is AM1.5G. The sphere is far smaller than the wavelength, and a value for a range is a mean over photon energy. The dip is the lowest clear local minimum from 390 to 750 nm, and its place is only rough.", "r²SCAN misplaces the f levels of La, so the transitions from or to them are unreliable.", "The lowest plasmon is taken as the first energy at which ε₁ rises through zero with an ε₂ under 2, or under 5 if that zero is sharp. The strongest peak of energy loss can lie far higher. Over 8 eV ε₁ often grazes zero, so the plasmon can be many eV wide, and another zero could have counted. Its energy hasn't been tested against measurement."], "structure": {"cell": {"a": 4.272, "c": 10.334}, "sites": [["La", "2g", 0, 0.5, 0.2491], ["Ir", "1a", 0, 0, 0], ["Ir", "2g", 0, 0.5, 0.6331], ["Cu", "1b", 0.5, 0.5, 0], ["Ga", "1c", 0.5, 0.5, 0.5], ["Ga", "1d", 0, 0, 0.5], ["Ga", "2g", 0, 0.5, 0.8769]], "relaxed_in": "r²SCAN", "starting_structure": "a calculated one from the Alexandria database"}, "values": {"unscreened_plasma_energy_of_free_electrons_eV": 4.09, "least_unscreened_plasma_energy_over_polarisations_eV": 2.6, "polarisation_of_plasmon_and_onset": "across c", "lowest_plasmon_eV": 13.99, "interband_onset_eV": null, "reflectance_percent": {"450 nm": 54, "550 nm": 56, "633 nm": 51, "650 nm": 52}, "permittivity_at_633_nm": {"ε1": -0.16, "ε2": 17}, "dip_in_reflectance": {"wavelength_nm": 620, "reflectance_percent": 51}, "interband_ε2": {"0.5 eV": 66, "0.75 eV": 44, "1 eV": 31, "1.25 eV": 27, "1.5 eV": 24, "2 eV": 17, "3 eV": 12, "5 eV": 7.5}, "plasmonic_quality_−ε1/ε2_at_633_nm": 0.01, "colour_CIELAB": {"L*": 79, "a*": -3, "b*": 1, "C*": 4}, "sunlight_absorbed_by_an_opaque_piece_percent": 39, "daylight_through_a_10_nm_film_percent": 24, "width_of_hyperbolic_range_eV": 0.0, "absorption_of_a_small_sphere_in_water_um2_per_um3": {"400 to 700 nm": 17, "700 to 1350 nm": 5.7}, "mean_interband_ε2_from_800_to_2500_nm": 36}, "ground_state": {"method": "r²SCAN", "program": "dft", "energy_above_hull_meV_per_atom": 46, "magnetic_order": "none"}, "notes_on_the_results": {"notes": ["The free electrons' plasma energy is 4.09 eV (4.7 across c and 2.6 along c). The plasmon is given for light polarised across c, where the crystal conducts best. That polarisation's ε₁ first rises through zero at 4.36 eV, but with an ε₂ of 6.6 that is too damped to count as a plasmon. The lowest zero that is sharp, or has little loss, is the plasmon at 13.99 eV.", "For light polarised across c, the ε₂ of the transitions between bands is already over 1 at 0.3 eV, the lowest energy that is looked at, so no onset is given. A clear window, in which it stays under 1 just above the plasmon, is looked for only where the plasmon lies under 5 eV.", "At 633 nm, depending on the polarisation, it reflects 53% across c and 47% along c, a contrast of 6 points.", "The absorption of a small sphere of it in water has no strong, clear peak between 0.5 and 5 eV, but rises to 61 μm² per μm³ by 5 eV. The sphere's plasmon needs ε₁ near −3.5 and a small ε₂.", "From 6.95 eV to 7.67 eV, ε₁ is negative for one polarisation and positive for another, and that is the widest of several such stretches. But to count as hyperbolic it has to be larger in size than ε₂ in both, and no such range is 0.05 eV wide. Within that stretch it comes nearest at 7.17 eV, where ε is 0.99 + 6.0i across c and −1.0 + 6.1i along c."]}, "run_times": {"this_property": ["r²SCAN single point with independent-particle optics (10 atoms, 294 k-points, 147-point k-mesh for the optics, 171 bands, k·p interpolation between the k-points): 2.8 min on 4 vCPUs (Intel Xeon)."]}}